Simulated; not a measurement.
{"formula": "BiSbTe3", "space_group": "P2/m", "property": "a dopant's or impurity's charge states, levels and formation energy", "of": {"defect": "Hf on Sb's site"}, "series": ["Guests on Sb's site in BiSbTe3 (P2/m)", "Hf on Sb's site in different crystals"], "results": {"r²SCAN+rVV10": {"method": {"name": "r²SCAN+rVV10 supercell at one k-point, searched from several starting structures in PBEsol, corrected for its size, and set against HSE06's band edges, with the energies of the states that are stable or nearly so from a larger supercell of 100 atoms at four k-points", "program": "VASP 6.6.1 for the supercells and the alignment of the band edges, and our DFT code for the host's permittivities, gap in HSE06 and competing phases, with our own scripts for the search, the relaxations and the size correction", "known_error": "As it's run here, against 33 measured levels of 4d and 5d metals on a site (21 in Si or Ge), this method was 0.18 eV off on average, or 14% of the gap (35% at worst), and mostly too high, where guessing mid-gap is 26% off. Any that it didn't find in the gap (5) count as at its edge. That passed our mark. As it's run here, 16 levels of single donors were 0.12 eV from measured ones on average, or 39% of their mean depth. It gave no value for 4 more, which may be the harder ones. For impurities of all sorts it missed our pass mark in Ge, since it lacked over a fifth of the levels and it often mistook the change from one guest to another: 29 levels were 24% of the gap off on average, and mostly too high. The tests of the method as it's run here weren't blind: the calculation, and our rules for which values count, were refined after results on those cases had been seen, though nothing was fitted to them. With earlier builds and no larger supercell, a blind test missed our pass mark on 20 donors, whose depths were 0.15 eV from measured ones on average (75% of the mean depth). Formation energies were checked only for 8 interstitial 3d metals in Si, and were 0.43 eV (16%) from measured ones on average, and mostly too low.", "formation_energies": "They are VASP's, all lowered by 0.02 eV, which is our DFT code's difference from it on single points at a charge of +1, each with its own elements. That is because VASP's PAW files here are lighter."}, "values": {"host_band_gap_in_HSE06_eV": 0.6, "stable_charges": [1, 0], "further_charges_may_be_stable": true, "transition_levels": [{"charges": "+1/0", "rests_on": "a hydrogen-like model with r²SCAN's band mass", "above_valence_band_eV": 0.6, "below_conduction_band_eV": 0.0, "kind": "shallow donor"}], "formation_energy_with_fermi_level_at_valence_band_top_eV": {"+1": 0.19, "0": 0.8}, "formation_energy_with_fermi_level_in_mid_gap_eV": 0.49, "growth_for_these_energies": {"favours_the_defect": "most", "chemical_potentials_from_elements_at_0_K_eV": {"Hf": -2.5, "Sb": 0.0}, "in_equilibrium_with": ["elemental Sb", "solid Sb₂Te₃ from the Materials Project", "solid HfTe₂ from the Materials Project"]}}, "bader_charges": {"method": "Bader's partition of r²SCAN+rVV10's density in our DFT code, on VASP's structures and spins, in units of e. They are usually much smaller than formal charges.", "by_the_cell's_charge": {"+1": {"guest": 1.84, "atom_that_it_replaces": 0.6, "nearest_neighbours": [{"element": "Te", "count": 6, "mean_charge": -0.66, "in_the_perfect_crystal": -0.48}]}}}, "second_code": {"method": "Our DFT code repeated the stable states in r²SCAN+rVV10 as single points on VASP's structures and spins, with its own PAW files and its own energies of the elements. It then searched each for a lower electronic state, with the spin free and the atoms held. The structures, the band edges, any change in a larger supercell and any hydrogen-like estimate are taken from the first calculation, so those aren't checked.", "formation_energy_from_the_elements_in_mid_gap": {"VASP_eV": -1.99, "dft_eV": -2.0, "difference_as_percent": -0.9}, "search_by_charge": {"+1": "It found no state more than 0.05 eV lower."}}}, "HSE06": {"method": {"name": "HSE06 supercell at one k-point, with the atoms relaxed from where r²SCAN+rVV10 left them after a search in PBEsol, and corrected for its size, with r²SCAN+rVV10's changes of energy in a larger supercell of 100 atoms at four k-points", "program": "Our DFT code, after the semilocal runs in VASP 6.6.1, with our own scripts for the search, the relaxations and the size correction", "known_error": "As it's run here, against 33 measured levels of 4d and 5d metals on a site (21 in Si or Ge), this method was 0.12 eV off on average, or 10% of the gap (32% at worst), and mostly too high, where guessing mid-gap is 26% off. Any that it didn't find in the gap (6) count as at its edge. That passed our mark. As it's run here, 19 levels of single donors were 0.10 eV from measured ones on average, or 32% of their mean depth. It gave no value for 1 more, which may be the harder ones. For impurities of all sorts it missed our pass mark in Ge, since it lacked over a fifth of the levels and it often mistook the change from one guest to another: 30 levels were 24% of the gap off on average, and mostly too high. The tests of the method as it's run here weren't blind: the calculation, and our rules for which values count, were refined after results on those cases had been seen, though nothing was fitted to them. With an earlier build of VASP, no larger supercell and the atoms held, a blind test missed our pass mark on 20 donors, whose depths were 0.13 eV from measured ones on average (59% of the mean depth)."}, "values": {"host_band_gap_eV": 0.63, "stable_charges": [1, 0], "further_charges_may_be_stable": true, "transition_levels": [{"charges": "+1/0", "rests_on": "a hydrogen-like model with r²SCAN's band mass", "above_valence_band_eV": 0.63, "below_conduction_band_eV": 0.0, "kind": "shallow donor"}]}}, "DD-RSH-CAM": {"method": {"name": "DD-RSH-CAM supercell at one k-point, with the atoms relaxed from where r²SCAN+rVV10 left them after a search in PBEsol, and corrected for its size, with r²SCAN+rVV10's changes of energy in a larger supercell of 100 atoms at four k-points", "program": "Our DFT code, after the semilocal runs in VASP 6.6.1, with our own scripts for the search, the relaxations and the size correction", "known_error": "As it's run here, against 31 measured levels of 4d and 5d metals on a site (21 in Si or Ge), this method was 0.17 eV off on average, or 13% of the gap (32% at worst), and mostly too high, where guessing mid-gap is 25% off. Any that it didn't find in the gap (6) count as at its edge. That passed our mark. It gave no value for 2 more. As it's run here, 20 levels of single donors were 0.15 eV from measured ones on average, or 50% of their mean depth, and mostly too deep. For impurities of all sorts it missed our pass mark in Ge, since it lacked over a fifth of the levels and it often mistook the change from one guest to another: 30 levels were 23% of the gap off on average, and mostly too high. The tests of the method as it's run here weren't blind: the calculation, and our rules for which values count, were refined after results on those cases had been seen, though nothing was fitted to them. With an earlier build of VASP, no larger supercell and the atoms held, a blind test missed our pass mark on 17 donors, whose depths were 0.19 eV from measured ones on average (79% of the mean depth)."}, "values": {"host_band_gap_eV": 0.47, "stable_charges": [1, 0], "further_charges_may_be_stable": true, "transition_levels": [{"charges": "+1/0", "rests_on": "a hydrogen-like model with r²SCAN's band mass", "above_valence_band_eV": 0.47, "below_conduction_band_eV": 0.0, "kind": "shallow donor"}]}}}, "agreement": "The functionals r²SCAN+rVV10, HSE06 and DD-RSH-CAM agree that this defect can turn positive (a donor level), and that it is stable at a charge of +1 and 0. A level counts here however deep it is, and needn't dope the crystal. Further charges may be stable in each. The one level that can be compared is (+1/0): r²SCAN+rVV10, HSE06 and DD-RSH-CAM make it shallow by the same hydrogen-like model, and differ by under 1% of the gap. These results aren't independent: the hybrids start from r²SCAN+rVV10's structures and spins, or from each other's, and try no other charge, and r²SCAN+rVV10 takes HSE06's band edges.", "formation_energy_from_the_elements_in_mid_gap": {"about": "The guest comes from its element at 0 K, and any atom that it replaces returns to its own, so no compound limits their chemical potentials. The Fermi level is in the middle of HSE06's gap, and each method has its own lowest charge there. The elements have r²SCAN's structures and magnetic orders in each method, but for weak moments and moves worth under 0.05 eV, and any change that r²SCAN found in a larger supercell is added in each. Unless it's noted otherwise, the r²SCAN and rev-vdW-DF2 values are VASP's, shifted by our DFT code's difference from it on single points in r²SCAN. The HSE06 value comes from the same code and supercells as its levels, with no dispersion forces. The rev-vdW-DF2 value comes from single points in VASP on r²SCAN's structures and spins, at each charge within 0.5 eV of the lowest in r²SCAN. HSE06's and rev-vdW-DF2's formation energies haven't been checked against measurements. HSE06's value rests on elemental Hf, and a hybrid is poorly suited to a metal with partly filled d bands.", "r²SCAN+rVV10": {"program": "VASP, shifted towards our DFT code", "charge": 1, "energy_eV": -2.0}, "HSE06": {"program": "our DFT code", "charge": 1, "energy_eV": -2.19, "by_charge_with_fermi_level_at_valence_band_top_eV": {"+1": -2.5}}, "rev-vdW-DF2": {"program": "VASP, shifted towards our DFT code", "charge": 1, "energy_eV": -1.53}, "agreement": {"on_the_sign": "they agree", "spread_eV": 0.66, "spread_as_percent_of_the_mean_size": 35}}, "explaining_quantities": {"about": "These are for the first supercell, and the charges that came out stable, except those whose energy is only an estimate. Each functional relaxes from the last one's structure, and stops once it's predicted to gain under 8 meV more (16 in r²SCAN, after its first step), so distances may be a few hundredths of an Å off its own minimum, or still the last one's. One k-point can split bonds that should be equal, by as much as 6% for a soft centre in a narrow gap, and so a splitting of that size doesn't show a real distortion. A guest's move off its site may be false too. Orbitals are Kohn–Sham ones at the supercell's one k-point, which misses the band edges, and count from that functional's own valence-band top with no correction for the cell's charge, so they aren't transition levels. The nearest atoms needn't all be bonded.", "host_band_edges_on_r²SCAN+rVV10's_structure_with_the_mean_potentials_aligned": {"r²SCAN+rVV10": {"valence_band_top_eV": 0.0, "conduction_band_bottom_eV": 0.44}, "HSE06": {"valence_band_top_eV": -0.16, "conduction_band_bottom_eV": 0.44}}, "host_static_permittivity_in_r²SCAN_principal_values": [27.1, 157.0, 159.9], "r²SCAN+rVV10": {"moments_and_shares": "within VASP's atomic spheres", "nearest_atoms_of_the_replaced_atom_Å": {"Te": [2.98, 3.01, 3.02, 3.19, 3.2, 3.22]}, "by_charge": {"+1": {"nearest_atoms_Å": {"Te": [2.91, 2.91, 2.91, 2.93, 2.94, 2.95]}, "guest_off_its_site_Å": 0.16, "largest_move_of_a_host_atom_Å": 0.22, "the_cell's_moment_μB": 0, "highest_filled_orbital": {"eV": -0.27, "percent_on_the_guest": 3}, "lowest_empty_orbital": {"eV": 0.71, "percent_on_the_guest": 2}}}}, "HSE06": {"moments_and_shares": "Hirshfeld's and Voronoi's, in our DFT code", "nearest_atoms_of_the_replaced_atom_Å": {"Te": [2.96, 2.99, 3.0, 3.18, 3.2, 3.21]}, "by_charge": {"+1": {"nearest_atoms_Å": {"Te": [2.91, 2.91, 2.91, 2.91, 2.92, 2.93]}, "guest_off_its_site_Å": 0.17, "largest_move_of_a_host_atom_Å": 0.2, "the_cell's_moment_μB": 0, "highest_filled_orbital": {"eV": -0.27, "percent_on_the_guest": 2}, "lowest_empty_orbital": {"eV": 0.97, "percent_on_the_guest": 1}}}}, "DD-RSH-CAM": {"moments_and_shares": "Hirshfeld's and Voronoi's, in our DFT code", "nearest_atoms_of_the_replaced_atom_Å": {"Te": [2.97, 3.0, 3.01, 3.19, 3.2, 3.22]}, "by_charge": {"+1": {"nearest_atoms_Å": {"Te": [2.91, 2.91, 2.91, 2.93, 2.94, 2.94]}, "guest_off_its_site_Å": 0.17, "largest_move_of_a_host_atom_Å": 0.21, "the_cell's_moment_μB": 0, "highest_filled_orbital": {"eV": -0.29, "percent_on_the_guest": 2}, "lowest_empty_orbital": {"eV": 0.79, "percent_on_the_guest": 1}}}}}, "structure": {"host": {"relaxed_in": "r²SCAN+rVV10", "relaxed_by": "our DFT code", "cell": {"a": 7.526, "b": 4.339, "c": 10.692, "beta": 103.61}, "sites": [["Bi", "2m", 0.3967, 0, 0.1951], ["Sb", "2n", 0.1013, 0.5, 0.8084], ["Te", "1a", 0, 0, 0], ["Te", "1e", 0.5, 0.5, 0], ["Te", "2m", 0.2064, 0, 0.646], ["Te", "2n", 0.2771, 0.5, 0.3604]], "starting_structure": "an ordered model of a disordered alloy, made by putting other elements into a structure from the Materials Project or the Crystallography Open Database and relaxing it with the learned potential PET-OMat"}, "defect_in_r²SCAN+rVV10": {"supercell_vectors_Å": [[-7.526, 8.678, 0.004], [5.016, 4.339, 10.388], [2.51, 8.678, -10.393]], "the_16_nearest_atoms_from_the_guest_by_charge_Å": {"+1": [["Te", 1.13, 2.06, -1.72], ["Te", 1.1, -2.05, -1.75], ["Te", -2.31, 0.02, -1.77], ["Te", -1.18, -2.05, 1.74], ["Te", -1.16, 2.06, 1.75], ["Te", 2.39, 0.01, 1.73], ["Sb", 0.01, 4.33, -0.15], ["Bi", -3.75, 2.19, -0.17], ["Sb", -0.02, -4.34, -0.17], ["Bi", -3.76, -2.19, -0.21], ["Bi", 3.77, -2.18, -0.21], ["Bi", 3.81, 2.16, -0.22], ["Sb", -2.49, 0.01, 3.86], ["Bi", 1.25, -2.17, 3.89], ["Bi", 1.25, 2.19, 3.9], ["Te", 2.5, -4.33, 1.83]]}}}, "notes": {"on all the methods": ["Charges from +1 to −1 were calculated, in a supercell of 50 atoms whose images lie 11.5 Å apart. There, at one mean-value k-point, away from Γ, VASP relaxed 28 defect structures with PBEsol, and then, with r²SCAN+rVV10, the best at each charge that the defect held. A relaxation stops, often at its first step in the second functional, once it is predicted to gain under 4 meV more in the first or 8 meV in the second (16 after its first step), and that gain is counted. One that runs out of steps may have up to 50 meV left. The size correction (after Kumagai and Oba) uses a static permittivity of 27 to 160 by axis. Across a direct gap of only 0.47 eV that permittivity may be too large, and so the correction too small. It may also be unconverged. Of the structures in PBEsol, 12 began from random distortions, at a charge of +1. Where PBEsol left other forms near the best there, the lowest few were relaxed in r²SCAN+rVV10 too. That stage found no clearly lower state that is counted.", "Only the nearest neighbours are listed, so longer bonds may be left out.", "Every value leaves out spin–orbit coupling, which in r²SCAN+rVV10 narrows the host's gap by 0.35 eV (78%). It is strong in the 5d shell of Hf, so any level or spin that involves that shell is less sure.", "The host was relaxed with its symmetry kept. On a coarser k-mesh that both codes took, VASP's gap with the supercell's PAW files differs from our DFT code's in HSE06 by −0.069 eV (−11.4%), and in DD-RSH-CAM by −0.055 eV (−11.9%). The conduction-band bottom is set by our DFT code's gap, so depths below it from VASP's cells would change by as much against VASP's own.", "DD-RSH-CAM's share of exact exchange comes from the electronic permittivity in r²SCAN, and wasn't made self-consistent. Fitted to the screening in the random-phase approximation on r²SCAN's bands, its inverse range is 1.17 Å⁻¹.", "Spin–orbit coupling closes the host's gap in r²SCAN, or nearly does, and may invert its bands, so that gap's change may understate how far the edges move.", "The search can still miss a lower structure. In 91 settled defects of a random sample, twelve further random starting structures at each charge that they held lowered the least energy at some Fermi level by over 0.1 eV in 11, in r²SCAN's first supercell. The median of those falls was 0.4 eV (17% of the gap), and the largest 1.9 eV. Counting unstable charges too, 27 of 424 states fell by over 0.1 eV. This record's values include no such further random structures.", "To scale any error here, 0.1 eV is 17% of this crystal's gap in HSE06. The tests and other runs of ours that the methods' notes cite mostly used earlier builds of the programs."], "on r²SCAN+rVV10": ["Aligned by the mean electrostatic potential, HSE06's valence-band top lies 0.16 eV below r²SCAN+rVV10's, and its conduction-band bottom 0.01 eV above r²SCAN+rVV10's, whose gap is 0.44 eV with the supercell's settings. Unless it is said below, a deep level stays put while those edges move, so its depth changes by that edge's shift.", "With r²SCAN+rVV10, VASP also relaxed the states that are stable or nearly so in a larger supercell, of 100 atoms whose images lie 15.1 Å apart, and corrected them likewise. That changed their energies by +0.11 eV at +1. In that cell they and the perfect crystal were last relaxed with four k-points in place of one, which by itself changed their energies by up to 0.02 eV. The results include those changes, while the structures are the first cell's. Any other charge takes the change of the nearest one that was repeated. Counting from the valence-band top, the first cell alone gave (+1/0) shallow, under 0.01 eV from the conduction-band bottom by a hydrogen-like model. A still larger cell might move the formation energy by up to as much again, either way.", "The level (+1/0) is shallow: no deeper state of its electron was found by a search that began in PBEsol, and a hydrogen-like model with a calculated band mass of 0.17 free-electron masses binds it by under 0.01 eV.", "At a charge of +1, it has 6 Te at 2.91 to 2.95 Å, where Sb had 6 Te at 2.99 to 3.21 Å.", "These energies put the crystal 2 meV per atom above its competing phases of other formulas, which is within the functional's error, so it is taken as level with them, which narrows the chemical potentials' range or fixes them.", "Where Hf has a partly filled d or f shell, its levels are less sure, since r²SCAN misplaces such a shell. At a charge of −1 the extra electrons spread widely from each of the search's usual starting structures that settled in PBEsol, whose conduction band lies too low. So four distorted starting structures were relaxed again at a k-point where that band lies 0.32 eV higher. None gave a settled structure with those electrons localised in the gap. A DX centre isn't ruled out.", "The chemical potentials rest on energies at 0 K in r²SCAN+rVV10, by our DFT code, of the elements, the host and any competing phases, each relaxed within its symmetry and searched for lower magnetic states in small cells. Those phases were picked from lists of known and predicted crystals by earlier calculations and learned potentials' estimates, so one may have been missed. Unmeasured cells that seem to be only the host with a little of the guest weren't counted."], "on HSE06": ["Our DFT code then relaxed the perfect cell and two of the defect's structures in HSE06, on the same lattice but without dispersion forces. The perfect cell's atoms moved by up to 0.05 Å, which gained 0.05 eV, and the defect's structures were given the same moves beforehand. The valence-band top and the gap of 0.63 eV are HSE06's by our DFT code for the crystal's own cell, whose atoms were relaxed likewise, but on a k-mesh and with its symmetry kept. That widened the gap by 0.03 eV.", "At each structure's end our DFT code searched for a lower electronic state, with the net spin free. The atoms were held in that search, so it can miss a state that is lower only once they have moved. For the states that count it found none more than 0.03 eV lower.", "With r²SCAN+rVV10, VASP also relaxed the states that are stable or nearly so in a larger supercell, of 100 atoms whose images lie 15.1 Å apart, and corrected them likewise. That changed their energies by +0.11 eV at +1. In that cell they and the perfect crystal were last relaxed with four k-points in place of one, which by itself changed their energies by up to 0.02 eV. HSE06 wasn't run in that cell, and its energies at those charges are given the same changes. Any other charge takes the change of the nearest one that was repeated.", "As the Fermi level rises through the gap, the defect's charge goes from +1 to 0. (+1/0) is shallow: no deeper state of its electron was found, and a hydrogen-like model with a calculated band mass of 0.17 free-electron masses binds it by under 0.01 eV. No negative state was found to be stable in the gap.", "Counting from the valence-band top, the study from r²SCAN+rVV10's energies, in HSE06's gap of 0.60 eV on r²SCAN's structure, has (+1/0) shallow, under 0.01 eV from the conduction-band bottom by a hydrogen-like model.", "At a charge of +1, it has 6 Te at 2.92 Å, where Sb had 6 Te at 2.96 to 3.20 Å.", "In HSE06 some of the charge is in a band at a charge of 0, so that state is left out.", "The defect's own relaxation in HSE06 gained 0.02 eV at +1.", "Where Hf has a partly filled d or f shell, its levels are less sure, since its starting structures and spins come from semilocal functionals, and a hybrid too can misplace such a shell. At a charge of −1 the extra electrons spread widely from each of the search's usual starting structures that settled in PBEsol, whose conduction band lies too low. So four distorted starting structures were relaxed again at a k-point where that band lies 0.32 eV higher. None gave a settled structure with those electrons localised in the gap. A DX centre isn't ruled out.", "These further numbers aren't settled. A state at a charge of 0 isn't counted, since some of the charge is in a band. If it is counted, then by HSE06's own states, at +1 and 0, (+1/0) lies 0.22 eV inside the conduction band. The energy of so spread an electron depends on the cell. At its one k-point, the perfect crystal's lowest empty level lies 0.26 eV above the conduction-band bottom, and the electron gains up to 0.08 eV by exchange with itself.", "A shallow level's depth isn't the hybrid's own, since the model takes the mass and permittivity that the study in r²SCAN used."], "on DD-RSH-CAM": ["Our DFT code then relaxed the perfect cell and two of the defect's structures in DD-RSH-CAM, on the same lattice but without dispersion forces. The perfect cell's atoms moved by up to 0.02 Å, which gained 0.00 eV, and the defect's structures were given the same moves beforehand. The valence-band top and the gap of 0.47 eV are DD-RSH-CAM's by our DFT code for the crystal's own cell, whose atoms were relaxed likewise, but on a k-mesh and with its symmetry kept. That widened the gap by 0.01 eV. DD-RSH-CAM's share of exact exchange falls from 100% at short range to 3% at long range, which is the inverse of the crystal's electronic permittivity, and is half way between at 0.4 Å.", "At each structure's end our DFT code searched for a lower electronic state, with the net spin free. The atoms were held in that search, so it can miss a state that is lower only once they have moved. For the states that count it found none more than 0.03 eV lower.", "With r²SCAN+rVV10, VASP also relaxed the states that are stable or nearly so in a larger supercell, of 100 atoms whose images lie 15.1 Å apart, and corrected them likewise. That changed their energies by +0.11 eV at +1. In that cell they and the perfect crystal were last relaxed with four k-points in place of one, which by itself changed their energies by up to 0.02 eV. DD-RSH-CAM wasn't run in that cell, and its energies at those charges are given the same changes. Any other charge takes the change of the nearest one that was repeated.", "As the Fermi level rises through the gap, the defect's charge goes from +1 to 0. (+1/0) is shallow: no deeper state of its electron was found, and a hydrogen-like model with a calculated band mass of 0.17 free-electron masses binds it by under 0.01 eV. No negative state was found to be stable in the gap.", "Counting from the valence-band top, the study from r²SCAN+rVV10's energies, in HSE06's gap of 0.6 eV, has (+1/0) shallow, under 0.01 eV from the conduction-band bottom by a hydrogen-like model.", "At a charge of +1, it has 6 Te at 2.91 to 2.94 Å, where Sb had 6 Te at 2.98 to 3.21 Å.", "In DD-RSH-CAM some of the charge is in a band at a charge of 0, so that state is left out.", "The defect's own relaxation in DD-RSH-CAM gained 0.01 eV at +1.", "Where Hf has a partly filled d or f shell, its levels are less sure, since its starting structures and spins come from semilocal functionals, and a hybrid too can misplace such a shell. At a charge of −1 the extra electrons spread widely from each of the search's usual starting structures that settled in PBEsol, whose conduction band lies too low. So four distorted starting structures were relaxed again at a k-point where that band lies 0.32 eV higher. None gave a settled structure with those electrons localised in the gap. A DX centre isn't ruled out.", "These further numbers aren't settled. A state at a charge of 0 isn't counted, since some of the charge is in a band. If it is counted, then by DD-RSH-CAM's own states, at +1 and 0, (+1/0) lies 0.23 eV inside the conduction band. The energy of so spread an electron depends on the cell. At its one k-point, the perfect crystal's lowest empty level lies 0.25 eV above the conduction-band bottom, and the electron gains up to 0.06 eV by exchange with itself.", "A shallow level's depth isn't the hybrid's own, since the model takes the mass and permittivity that the study in r²SCAN used."]}, "run_times": ["HSE06 single point, with a search for lower states, in our DFT code (50 atoms): 13 s on one H100.", "HSE06 relaxation, with a search for lower states, in our DFT code, 3 runs (50 atoms): 161 to 976 s each on 8 vCPUs (AMD EPYC, Intel Xeon).", "HSE06 band edges of the host in our DFT code (10 atoms): 12 s on 16 vCPUs (AMD EPYC).", "HSE06 relaxation of the host's own cell in our DFT code (10 atoms): 47 s on 8 vCPUs (AMD EPYC).", "HSE06 band edges of the host in our DFT code (10 atoms): 24 s on 8 vCPUs (AMD EPYC).", "DD-RSH-CAM single point, with a search for lower states, in our DFT code (50 atoms): 219 s on 8 vCPUs (AMD EPYC).", "DD-RSH-CAM relaxation, with a search for lower states, in our DFT code, 3 runs (50 atoms): 155 to 1,035 s each on 8 vCPUs (AMD EPYC, Intel Xeon).", "DD-RSH-CAM band edges of the host in our DFT code (10 atoms): 14 s on 16 vCPUs (AMD EPYC).", "DD-RSH-CAM relaxation of the host's own cell in our DFT code (10 atoms): 58 s on 8 vCPUs (AMD EPYC).", "DD-RSH-CAM band edges of the host in our DFT code (10 atoms): 74 s on 8 vCPUs (Intel Xeon).", "HSE06 single point of a reference in our DFT code, 2 runs (2 atoms): 18 to 21 s each on 8 vCPUs (AMD EPYC).", "r²SCAN+rVV10 single point, with a search for lower states, in our DFT code, 2 runs (50 atoms): 77 to 138 s each on 8 vCPUs (AMD EPYC, Intel Xeon).", "r²SCAN+rVV10 single point of a reference in our DFT code, 2 runs (2 atoms): 6 to 22 s each on 8 vCPUs (Intel Xeon)."]}